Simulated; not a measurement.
{"formula": "PbGaTeO6", "space_group": "P-31c", "property": "plasma frequency and Fermi velocity", "method": {"name": "r²SCAN", "program": "The DFT code and BoltzTraP2 26.3.1", "known_error": "In our tests on 28 metals, its plasma frequencies missed the measured ones by 13% in the median and were mostly too high, most of all in the magnets Fe and FeSn, at 1.7 and 2.6 times the measured."}, "notes": ["BoltzTraP2 interpolated the bands from 16224 irreducible k-points. The sums over the Fermi surface are at 300 K, without spin–orbit coupling. The plasma frequency is Drude's, unscreened. All electrons are taken to have one mean free path λ, which isn't calculated. Correlations that make electrons heavier are left out."], "caution": "The crystal's structure or ground state is in some doubt; see the notes after the results.", "values": {"plasma_frequency_eV": 2.65, "rms_fermi_velocity_1e5_m_per_s": 3.8, "resistivity_times_mean_free_path_1e-16_ohm_m2": 28.0, "lowest_plasma_frequency_eV": 2.36, "highest_plasma_frequency_eV": 3.15, "resistivity_times_mean_free_path_along_best_axis_1e-16_ohm_m2": 21.1, "resistivity_times_mean_free_path_along_worst_axis_1e-16_ohm_m2": 33.6}, "structure": {"cell": {"a": 5.179, "c": 9.881}, "sites": [["Pb", "2b", 0, 0, 0], ["Ga", "2c", "1/3", "2/3", 0.25], ["Te", "2d", "2/3", "1/3", 0.25], ["O", "12i", 0.0068, 0.3731, 0.6423]], "relaxed_in": "r²SCAN", "starting_structure": "a calculated one from the Alexandria database"}, "ground_state": {"method": "r²SCAN", "program": "dft", "energy_above_hull_meV_per_atom": 33, "magnetic_order": "none"}, "notes_on_the_results": {"notes": ["The plasma frequency is 2.36 eV in the ab plane and 3.15 along c, with a root mean square of 2.65. On their own k-mesh, these sums have 0.24 states per eV and atom at the Fermi level.", "The resistivity times λ is 33.6 × 10⁻¹⁶ Ω m² in the ab plane and 21.1 along c, with a harmonic mean of 28.0.", "The remaining notes are on the crystal's structure and ground state.", "By the formula's charges, its Te has a partly filled s shell, so in the real crystal those ions may split into two valences and open a gap. In our tests BaBiO₃, SrBiO₃ and BiO₂ were metals with one Bi site, but had gaps in lower forms with two."]}, "run_times": {"this_property": ["r²SCAN single point with band energies, 29 runs (18 atoms, 256 k-points): from 9 s (bands at 50 k-points) to 75 s (bands at 1,352 k-points) on 16 vCPUs, summing to 19 min.", "BoltzTraP2, band interpolation and Boltzmann transport, 5 runs (18 atoms, 2 bands): from 2 s (50 irreducible k-points) to 24 s (2,118 irreducible k-points) on 4 vCPUs (Intel Xeon), summing to 36 s.", "BoltzTraP2, band interpolation and Boltzmann transport, 2 runs (18 atoms, 2 bands): 2.8 min (5,772 irreducible k-points) and 22 min (16,224 irreducible k-points) on 32 vCPUs (Intel Xeon).", "Together these used 19 vCPU-hours."]}}